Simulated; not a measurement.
{"formula": "Na2NiAlF7", "space_group": "Imma", "property": "electric field gradients and quadrupole couplings", "method": {"name": "r²SCAN+U (U = 2.4 eV on Ni)", "program": "our DFT code", "known_error": "In our tests on 74 crystals, none a known magnet or with a U, 83 quadrupole couplings lay typically 10% from the measured ones, but small ones can be far off, and in four salts with nearly degenerate d orbitals Fe's Mössbauer splittings were mostly 1.6 to 3 times too large."}, "notes": ["The gradients are for atoms at rest. Vzz is the tensor's principal value of largest size. A coupling is the size of eQVzz/h, for the isotope's tabulated quadrupole moment Q (Stone, IAEA, INDC(NDS)-0833, 2021). A site's number counts its element's sites in the structure's order.", "The gradient at Ni is less sure than the known error says. In our repeats of gradients over 0.3 × 10²¹ V/m² that passed our other checks, our DFT code's and VASP's sizes differed by over a quarter at 17 of 48 sites of Ni and 12 of 44 of Ir, against 4% of all others.", "The gradients are those of the magnetic state, whose order, uneven filling of the orbitals or slight distortion can give a site a gradient or an asymmetry that the structure's symmetry forbids. Where it makes a site's atoms differ, the largest is given. An NQR line leaves out the hyperfine field of that order, which would split it.", "The remaining notes are on the crystal's structure and ground state.", "In our tests on five chlorides and bromides, the gap in r²SCAN with a U was up to 1.5 eV too narrow. We have tested no fluoride, whose gap may be several eV too narrow.", "r²SCAN+U can choose the wrong magnetic order, or give one to a crystal that really has none."], "structure": {"cell": {"a": 7.029, "b": 10.033, "c": 7.324}, "sites": [["Na", "4a", 0, 0, 0], ["Na", "4c", 0.25, 0.25, 0.25], ["Ni", "4d", 0.25, 0.25, 0.75], ["Al", "4b", 0, 0, 0.5], ["F", "4e", 0, 0.25, 0.8735], ["F", "8h", 0, 0.084, 0.2781], ["F", "16j", 0.187, 0.1124, 0.5651]], "relaxed_in": "r²SCAN+U (U = 2.4 eV on Ni)", "starting_structure": "a calculated one from the Materials Project"}, "values": {"sites": {"Na1": {"Vzz_1e21_V_per_m2": -1.53, "asymmetry": 0.3, "isotope": "23Na", "quadrupole_coupling_size_MHz": 3.86, "highest_NQR_line_MHz": 1.96}, "Na2": {"Vzz_1e21_V_per_m2": 1.0, "asymmetry": 0.03, "isotope": "23Na", "quadrupole_coupling_size_MHz": 2.52, "highest_NQR_line_MHz": 1.26}, "Ni": {"Vzz_1e21_V_per_m2": -1.81, "asymmetry": 0.05, "isotope": "61Ni", "quadrupole_coupling_size_MHz": 7.07, "highest_NQR_line_MHz": 3.54}, "Al": {"Vzz_1e21_V_per_m2": 0.51, "asymmetry": 0.13, "Vzz_axis": "at 61° to its shortest bond (to F)", "isotope": "27Al", "quadrupole_coupling_size_MHz": 1.82, "highest_NQR_line_MHz": 0.544}, "F1": {"Vzz_1e21_V_per_m2": 6.1, "asymmetry": 0.75}, "F2": {"Vzz_1e21_V_per_m2": 6.33, "asymmetry": 0.04}, "F3": {"Vzz_1e21_V_per_m2": 7.96, "asymmetry": 0.44}}}, "ground_state": {"method": "r²SCAN+U", "program": "our DFT code", "energy_above_hull_meV_per_atom": 4, "magnetic_order": "antiferromagnetic"}, "notes_on_the_results": {"notes": ["Among the atoms of Al, Vzz lies along 2 different directions.", "By Löwdin's projections, Al's p orbital along the axis of Vzz holds 0.37 electrons, and the two across it 0.38 each on average. These counts move charge from anions to cations, so they compare only between sites with like neighbours, and to about 0.03 electron. In our tests an imbalance of under 0.2 electron followed the gradient poorly."]}, "run_times": {"this_property": ["Our DFT code, r²SCAN+U single point with electric field gradients (22 atoms, 144 k-points, spin-polarised): 39 s on 16 vCPUs (AMD EPYC).", "Our DFT code, r²SCAN+U single point (22 atoms, 144 k-points, spin-polarised): 36 s on 16 vCPUs (AMD EPYC).", "Together these used 20 vCPU-minutes."]}}